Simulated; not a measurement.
{"film": "amorphous In–Zn oxide (In:Zn = 5:1)", "defect": "one added H", "method": "Plane-wave PAW DFT in VASP 6.6.1, with the potentials In_d, Ga_d_GW, Zn, O and H, at 450 eV, in a periodic amorphous cell of about 72 metal atoms, made self-consistent at the one k-point (¼, ¼, ¼). Each run begins with a rough one in PBEsol, which in a charged cell gives a BRMIX warning, as it starts from neutral atoms. Every run is a single point at a structure that r²SCAN relaxed in our DFT code, in a cell that a learned potential had quenched. A defect's structure is a minimum from a search about one site. It needn't be the lowest there, nor its charge the stable one. The cell has one defect for about 100 O, and a uniform background cancels any charge. Its O are matched to the perfect film's by the least movement, which also names any vacant site, and a distance from the defect is from the nearest of that site and its H. r²SCAN and LAK are meta-GGAs, and HSE06 is a screened hybrid. A shift is a core electron's binding energy, as XPS sees it, less its element's mean in the perfect cell. An initial-state shift has no hole, and is that of the depth of r²SCAN's 1s level, for the metals too. A shift with the hole comes from the cost in total energy of taking an electron from one atom's O 1s, In 3d, Ga 2p or Zn 2p shell and out of the cell, while the valence electrons relax, without spin, and the atoms and the other core electrons are held. That cost less the 1s level's depth is set against its mean over eight O, or two atoms of that metal, drawn at random from the perfect cell, and the difference is added to the initial-state shift. A defect's cell is aligned with the perfect one on the levels of the half of the atoms that lie furthest from the defect. The atoms described are any hydroxyl's O, the nearest metal to any H on metal and, where electrons are trapped, the nearby metal or pair of metals whose spheres gain most s electrons in r²SCAN. Beside an H, those must also match the metals that hold the electrons in our DFT code. If that leaves no O or no metal, the most changed one is added, which is that within 4 Å whose 1s level the defect moves most, up or down. In, Ga and Zn count as bonded to O within 2.65, 2.35 and 2.5 Å, and to H within 2.45, 2.2 and 2.25, and H to O within 1.3.", "film's_making": "The film is modelled by 7 cubic, periodic and stoichiometric cells of 174 atoms, with no surface and no hydrogen of their own. A learned potential cooled each from a melt, at 30 K/ps from 1,900 to 700 K, at no pressure. Most compositions were cooled more slowly, but those like this one then tend to crystallise. 1 more of this film's cells was dropped for beginning to crystallise. r²SCAN relaxed the cells to zero pressure, though a cube keeps a shear stress of about 1 GPa, and aged them: it put a vacancy (neutral, and +2) or a proton at each O, or a hydride beside each metal atom, relaxed, undid that and relaxed again, and kept any form that was over 0.04 eV lower with no O–O or metal–metal bond. A wider search can still find lower ones. A sputtered or ALD film isn't made so, and its structure may differ.", "known_errors": "An initial-state shift can have the wrong sign beside a defect: in our first 450 or so defects, r²SCAN's hole added 0.4 to 1.0 eV at a hydroxyl, and took 0.3 to 1.0 eV from a metal with trapped electrons, 0.2 ± 0.1 from a hydride's metal and 0.1 ± 0.2 from an O beside a vacancy. Beside a charged defect that was alone, with no free carriers, the shifts would be roughly 0.2 eV higher for each positive charge and lower for each negative one, which can be 100% of them, and that isn't added. The few drawn atoms leave the zero of the shifts with a hole unsure by about 0.04 eV, or 8% of a shift of 0.5 eV. In five defects' cells, a cutoff of 600 eV or four k-points moved r²SCAN's shifts by at most 0.01 eV, or 2% of their mean size. Between gases, such shifts were within about 5% of those of PySCF with all electrons, though each metal had only two or three gases. No larger cell was tried, and no second code has repeated a film.", "lab_check": "Against hydroxyls' measured O 1s shifts in eight crystalline hydroxides and oxyhydroxides, r²SCAN's were 14% (0.16 eV) off on average, mostly too small, which passes our bar of 25%. LAK's and HSE06's were 12% off. In amorphous InGaZnO₄, ZnGa₂O₄ and ZnAl₂O₄, seven separations of O 1s from a metal's line, less the same in that metal's own oxide, were 92% (0.23 eV) off in r²SCAN, which misses that bar, though the sources themselves scatter by 0.1 to 0.3 eV. The shifts of metal–metal bonds in GaSe and InSe had the right sign and were 33% too small, but are too few for a test. No shift at a vacancy or a hydride was checked.", "series": "XPS shifts: added H atoms in amorphous In–Zn oxide (In:Zn = 5:1)", "cell": {"name": "cell 3, site 164", "atoms_with_no_defect": "In60 Zn12 O102", "side_Å": 13.24, "film's_density_g/cm³": 6.63}, "charge": "−1", "hydrogen_is": "a hydroxyl", "atoms_within_4_Å_of_the_defect_or_described_below,_by_their_numbers_in_this_cell,_xyz_in_Å": "H 174: 0.00 0.00 0.00; O 90: 0.22 0.73 -0.66; O 135: -0.44 -0.83 1.20; Zn 67: 1.84 1.04 0.76; In 28: -1.79 1.58 0.16; In 37: -1.00 -2.27 -0.18; In 19: 0.81 -0.32 -2.51; O 148: 2.61 -0.75 0.96; O 140: 0.38 -2.28 -1.75; O 127: -2.51 -1.06 -1.07; In 31: 1.20 -1.89 2.19; O 164: -0.79 3.24 0.81; O 85: 2.35 2.50 -0.43; In 24: -1.63 -0.93 2.96; O 78: 1.66 2.13 2.33; O 151: 2.98 -0.19 -2.01; O 124: 0.51 -3.54 0.85; Zn 60: 0.71 3.67 -0.24; O 77: -0.97 0.04 -3.62; O 163: 0.48 -0.48 3.79; O 74: -2.33 2.54 -1.74; Zn 61: 3.59 -1.54 -0.73; In 27: -3.95 -0.44 0.37", "about_this_form": ["This form is a minimum in r²SCAN, but not in HSE06. Relaxing it in HSE06 in our DFT code led to another structure, with a move of 1.0 Å and a formation energy about 0.6 eV lower. All values here, HSE06's included, are at r²SCAN's structure.", "In r²SCAN this form's highest filled level lies over the conduction edge or within 0.3 eV of it, so in a larger cell the band may take its electrons.", "Its H is bonded as at charge +1, and metals nearby trap the two further electrons. Except in Ga-rich films with no In, such forms nearly always lie over their site's form at +1 in HSE06, even with the Fermi level at the conduction edge.", "The film doesn't go back once this defect is undone, so its changes include a lasting rearrangement."], "atoms": [{"line": "O 1s of atom 90", "is": "a hydroxyl's O", "neighbours_(and_how_many_O_each_metal_has)": "Zn at 2.17 Å (4 O), In at 2.20 Å (5 O), In at 2.34 Å (3 O); H at 1.009 Å", "from_the_defect_Å": 1.01, "in_the_perfect_film": "In at 2.08 Å (6 O), In at 2.09 Å (5 O), Zn at 2.15 Å (5 O), Zn at 2.36 Å (5 O)", "moved_from_there_Å": 0.7, "initial-state_shift_in_r²SCAN_eV": 0.76, "of_which_the_change_from_the_perfect_film_eV": 1.08, "shift_with_the_hole_eV": {"r²SCAN": 1.23, "LAK": 1.34, "HSE06": 1.24}}, {"line": "In 3d of atom 28", "is": "a metal with a share of the trapped electrons", "neighbours": "O at 2.05, 2.19 and 2.34 Å; nearest metal In at 2.97 Å", "from_the_defect_Å": 2.4, "in_the_perfect_film": "O at 2.08, 2.13, 2.14, 2.14, 2.40 and 2.47 Å; nearest metal Zn at 3.08 Å", "moved_from_there_Å": 0.51, "s_electrons_gained_in_r²SCAN": 0.22, "initial-state_shift_in_r²SCAN_eV": 0.4, "of_which_the_change_from_the_perfect_film_eV": 0.43, "shift_with_the_hole_eV": {"r²SCAN": -0.27, "LAK": -0.28, "HSE06": -0.3}}], "other_atoms_within_4_Å": {"columns": "the atom (and its neighbours), its distance from the defect in Å, its initial-state shift in r²SCAN, and the change in that from the perfect film, in eV", "rows": ["O 135 (In3, was In4Zn) 1.53 0.06 -0.12", "Zn 67 (4 O, was 5 O) 2.25 0.23 0.42", "In 37 (5 O, was 6 O) 2.49 -0.12 0.03", "In 19 (5 O) 2.65 0.39 0.53", "O 148 (In2Zn2) 2.88 0.36 0.24", "O 140 (In2Zn2) 2.90 0.17 0.34", "O 127 (In3, was In4) 2.93 -0.41 -0.43", "In 31 (6 O) 3.13 -0.25 0.11", "O 164 (In2Zn) 3.44 -0.44 0.28", "O 85 (In2Zn2) 3.45 0.34 0.24", "In 24 (6 O, was 5 O) 3.50 -0.13 -0.54", "O 78 (In2Zn) 3.56 -0.29 -0.11", "O 151 (In3Zn) 3.60 0.26 -0.04", "O 124 (In3Zn) 3.67 0.06 0.06", "Zn 60 (4 O, was 5 O) 3.75 0.01 0.17", "O 77 (In3) 3.75 -0.32 0.19", "O 163 (In4) 3.85 -0.57 -0.48", "O 74 (In4) 3.86 0.37 -0.19", "Zn 61 (4 O) 3.98 0.06 -0.03", "In 27 (5 O, was 6 O) 4.00 0.15 0.28"]}, "initial-state_shifts_in_r²SCAN_of_the_cell's_101_O_other_than_a_hydroxyl's": {"mean_change_from_the_perfect_film_of_the_12_within_4_Å_eV": 0.0, "greatest_eV": {"here": 0.72, "at_the_same_sites_in_the_perfect_film": 0.75}, "number_over_+0.8_eV": {"here": 0, "at_the_same_sites_in_the_perfect_film": 0}}, "rough_addition_to_the_shifts_beside_the_defect_if_it_were_alone,_with_no_background_or_free_carriers,_as_a_point_charge_in_the_film's_calculated_static_permittivity_eV": -0.17, "mean_seconds_for_one_hole_on_16_vCPUs,_with_the_last_two_starting_from_r²SCAN's_orbitals": {"the start in PBEsol": 220, "r²SCAN": 306, "LAK": 446, "HSE06": 2242}, "run_times": ["r²SCAN ground state, with core levels and field gradients, in VASP, 2 runs (174 to 175 atoms): 604 to 665 s each on 16 vCPUs (AMD EPYC, Intel Xeon).", "single points with a core hole in r²SCAN, then LAK, then HSE06, in VASP, 2 runs (175 atoms): 3,100 to 3,331 s each on 16 vCPUs (AMD EPYC, Intel Xeon).", "LAK ground state, with core levels and field gradients, in VASP (175 atoms): 1,175 s on 16 vCPUs (Intel Xeon).", "HSE06 ground state, with core levels and field gradients, in VASP (175 atoms): 2,565 s on 16 vCPUs (AMD EPYC)."]}